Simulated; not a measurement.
{"step": "CH3NH* → CH3N* + H*", "face": "η₂-CuAl(001)", "about": "Part of a network of reactions for the thermal atomic layer deposition of CuAl on itself. The slab was cut from the crystal at rev-vdW-DF2's lattice (a = 12.064, b = 4.085, c = 6.914 Å), and is 11.3 Å thick, with its lowest 70% of atoms held and Al and Cu outermost. That cell is monoclinic, with β = 124.9°. In rev-vdW-DF2 it had the lowest surface energy of 43 endings of 6 low-index faces that aren't polar, each in its smallest cell, at chemical potentials midway between those of the film's equilibria with its two neighbouring solids. In rev-vdW-DF2's tests of this slab with Cl, CO and an adatom, a finer k-mesh than the energies' moved an energy of adsorption by up to 0.02 eV (1.6%), a wider cell (where the site was the same) by 0.01 eV (1.1%), and more held layers by 0.05 eV (3.6%), where the percentages are of those energies' mean size. The film is taken to be this form of the crystal, though it may grow in another, or be amorphous.", "method": "Plane-wave PAW DFT in our DFT code. rev-vdW-DF2 made the structures and vibrations, from starts that learned potentials proposed, and r²SCAN+rVV10, optB88-vdW and RPBE are single points on those structures. optB88-vdW is close kin to rev-vdW-DF2, so their agreement shows little, and RPBE has no dispersion, so it binds large fragments too weakly. A star marks what is adsorbed. Each fragment is alone in its cell on a clean face, where a film that grows is crowded and rough. Energies are electronic, with no zero-point energy unless they say so. The slab is Al60Cu55, with its lowest 80 atoms held, in a cell of 1.23 nm² by 27.5 Å, with a dipole correction. Its k-mesh is 2×2 shifted for structures and 3×3 shifted for energies, which are extrapolated from a Gaussian smearing of 0.2 eV. Each energy had a search for lower electronic states. rev-vdW-DF2's also tested for a magnet, and the other methods have spin only where it found one. Wavenumbers are with the slab held still, so by the reduced mass the stretch of a bond to one of its atoms is too low, by up to about half where that atom is much the lighter. Reactants and products are each at their lowest found, and apart, from runs that aren't among those timed here. Atoms count as bonded within 1.22 times the sum of their covalent radii plus 0.1 Å, and hollows of different stacking aren't told apart.", "search": "The learned potential PET-MAD began 18 scans and 40 guesses with the bonds half made, and refined the lowest, which it also tried at 24 other places. Another learned potential climbed from 32 copies of the lowest tops. DFT tried 1 of the lowest paths, and a lower one may exist. Moves between sites and conformers are taken to be faster than the step. One calculator jumped between all these structures, which is the likely cause of any warning on its trajectory's energy.", "known_errors": ["Against 15 barriers of small molecules on Ru, Rh, Ir and NiAl, derived from measurements (three are those of functionals that match molecular beams, one of them RPBE), the mean absolute error was 0.41 eV (46% of the mean size) in rev-vdW-DF2, 0.50 (55%) in r²SCAN+rVV10, 0.35 (39%) in optB88-vdW and 0.16 (18%) in RPBE. On average rev-vdW-DF2 put the 7 from the gas 0.56 eV (77%) too low, the 5 splittings on the surface 0.29 eV (31%) too low and the 3 recombinations 0.28 eV (22%) too high. In rev-vdW-DF2, 29 differences between them of over 0.2 eV (0.87 on average) were 58% off, and 86% had the right sign. So rev-vdW-DF2 missed our pass mark (0.2 eV and 25%, with differences under 50% off and 85% right in sign). RPBE met it. Trends between faces are barely tested. No measured case had a halogen, a precursor or a large ligand, or was on Mo or a silicide.", "A random 162 steps were searched again on PET-MAD alone, about three times as hard and from another seed. In rev-vdW-DF2 its top was over 0.1 eV lower (about 14% of a typical barrier) in 24, and that much higher in 11. Only 10 of the lower ones were converged saddles that lead to the products, and those were at most 0.5 eV lower.", "As a test of the program alone, VASP made r²SCAN+rVV10 single points on the same structures for 1099 steps of smaller fragments without spin. Its barriers differed from our DFT code's by a mean 0.004 eV (0.6% of their mean size), and by at most 0.03."], "outcome": "The top is a saddle that was converged on DFT's forces, with a negative curvature along its mode. DFT relaxations from its two sides gave the structures before and after it. Those could stop at 0.05 eV/Å, so either may be a shelf and no true minimum.", "top_above_the_reactants_eV": {"rev-vdW-DF2": 1.48, "r²SCAN+rVV10": 1.61, "optB88-vdW": 1.48, "RPBE": 1.53, "range": "0.13 eV, 9% of their mean size (0.13 eV without RPBE)"}, "reaction_energy_eV": {"rev-vdW-DF2": 0.68, "r²SCAN+rVV10": 0.87, "optB88-vdW": 0.56, "RPBE": 0.74, "range": "0.31 eV, 44% of their mean size (0.31 eV without RPBE)", "signs": "agree"}, "rates": {"about": "By transition-state theory, at kT/h over the highest in free energy of the top and the two sides, with no tunnelling, diffusion or count of equivalent paths. Where two fragments meet, a constant is per site, and is to be multiplied by both coverages. The adsorbate's atoms vibrate harmonically on a rigid slab, with imaginary modes and those under 50 cm⁻¹ raised to that, which understates the entropy of what is loosely bound.", "°C": [200, 300, 400], "forward": {"rev-vdW-DF2_zero_point_change_to_the_top_eV": -0.25, "rev-vdW-DF2_prefactor_over_the_top_at_300_°C_per_s": "2.0e+13", "log10_rate_constant_per_s": {"rev-vdW-DF2": [0.1, 2.5, 4.2], "r²SCAN+rVV10": [-1.2, 1.4, 3.3], "optB88-vdW": [0.1, 2.5, 4.2], "RPBE": [-0.4, 2.1, 3.8], "range": [1.3, 1.1, 0.9], "range_without_RPBE": [1.3, 1.1, 0.9]}}, "backward": {"rev-vdW-DF2_zero_point_change_to_the_top_eV": -0.07, "rev-vdW-DF2_prefactor_over_the_top_at_300_°C_per_s": "9.4e+12", "log10_rate_constant_per_s": {"rev-vdW-DF2": [5.1, 6.5, 7.5], "r²SCAN+rVV10": [5.7, 7.1, 8.0], "optB88-vdW": [3.7, 5.4, 6.6], "RPBE": [5.1, 6.6, 7.6], "range": [2.0, 1.7, 1.4], "range_without_RPBE": [2.0, 1.7, 1.4]}}}, "in_rev-vdW-DF2": {"apart": {"CH3NH*": "N to 2 Al", "CH3N*": "N to 2 Al", "H*": "H to 1 Al"}, "along_the_path": {"before": {"eV_against_the_top_on_the_structures_mesh": -1.48, "parting_N5–H6_Å": 1.03, "bonded": "N to 2 Al"}, "top": {"eV_against_the_top_on_the_structures_mesh": 0.0, "parting_N5–H6_Å": 1.69, "bonded": "N to 2 Al; H to 1 Cu"}, "after": {"eV_against_the_top_on_the_structures_mesh": -0.56, "parting_N5–H6_Å": 2.9, "bonded": "N to 2 Al; H to 1 Al and 1 Cu"}}, "at_the_top": {"bonds_to_the_slab_Å": {"N5–Al(s)": [1.93, 1.93], "H6–Cu(s)": [1.77]}, "own_bonds_Å": {"C1–H2": 1.1, "C1–H3": 1.11, "C1–H4": 1.1, "C1–N5": 1.47}, "bader_charge_e": -1.47, "bader_charges_e": {"C1": 0.33, "H2": -0.01, "H3": -0.01, "H4": -0.01, "N5": -1.62, "H6": -0.15}, "work_function_eV": {"clean": 4.09, "with_it": 4.04}, "d_band_centre_of_the_bonded_atoms_when_clean_eV": -3.45, "largest_move_of_a_slab_atom_Å": 0.64, "wavenumbers_cm-1": "1043i 78 150 154 247 337 465 588 824 1018 1068 1107 1388 1434 1438 2871 2914 2949", "structure_Å": "C1 0.00 0.00 2.78; H2 -0.39 -0.90 3.29; H3 1.10 0.01 2.93; H4 -0.41 0.88 3.30; N5 -0.35 0.00 1.36; H6 -1.88 -0.62 0.98; Al(s) -0.24 1.55 0.21; Al(s) 0.01 -1.51 0.21; Cu(s) -2.51 -1.93 -0.03"}}, "run_times": ["a search for a fragment's poses with the learned potential PET-MAD (121 atoms): 347 s on 16 vCPUs (Intel Xeon).", "a search for a step's saddles with the learned potential PET-MAD (121 atoms): 1,482 s on 16 vCPUs (AMD EPYC).", "rev-vdW-DF2 search for a saddle and its ends in our DFT code, with the learned potential PET-MAD choosing the steps (121 atoms): 1,047 s on 16 vCPUs (Intel Xeon).", "rev-vdW-DF2 relaxation of a slab in our DFT code (115 atoms): 109 s on 16 vCPUs (Intel Xeon).", "rev-vdW-DF2 single point on a slab in our DFT code, with a search for lower electronic states, 3 runs (115 to 121 atoms): 61 to 696 s each on 16 vCPUs (AMD EPYC, Intel Xeon).", "r²SCAN+rVV10 single point on a slab in our DFT code, with a search for lower electronic states, 2 runs (115 to 121 atoms): 171 to 258 s each on 16 vCPUs (AMD EPYC, Intel Xeon).", "optB88-vdW single point on a slab in our DFT code, with a search for lower electronic states, 2 runs (115 to 121 atoms): 67 to 266 s each on 16 vCPUs (AMD EPYC, Intel Xeon).", "RPBE single point on a slab in our DFT code, with a search for lower electronic states, 2 runs (115 to 121 atoms): 43 to 63 s each on 16 vCPUs (AMD EPYC, Intel Xeon).", "searches for saddles and their ends with a learned potential, and not DFT (121 atoms): 37 s on one shared H100.", "rev-vdW-DF2 force constants of an adsorbate by finite differences in our DFT code (121 atoms): 929 s on 16 vCPUs (AMD EPYC)."]}